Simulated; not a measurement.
{"material": "amorphous NbTbO₄ on GaN", "family": "amorphous insulators on GaN and silicon carbide", "design": {"channel": "GaN", "host": "Nb", "guest": "Tb", "share": 0.5, "nitrogen": 0}, "what": "band alignment of amorphous NbTbO₄ on GaN(0001)", "method": "The line-up is the mean of 10 stacks in r²SCAN, and the insulator's edges are the median of 6 vibrating cells in dielectric-dependent PBE0. All were quenched with the learned potential PET-MAD. The channel's edges are HSE06's, with spin–orbit coupling. The code is our DFT code, but for the channel's lattice and spin–orbit shift and the permittivity, which are VASP's. The interfaces are abrupt, with no interlayer. A stack has a gap if r²SCAN gives it over 0.3 eV at its one k-point. The others are averaged in, and the barriers are unsound if they are the majority. The optical permittivity is from r²SCAN in VASP.", "check_against_measurements": {"summary": "Barriers for holes were compared with 18 photoemission values from three groups, mostly of simple oxides on GaN. A change of insulator within one group's values was 0.63 eV off, against 1.03 eV for predicting no change, but among the metal oxides alone it was hardly better than predicting no change. Barriers for electrons failed the same check (1.6 eV off, no better than no change), and oxynitrides, the interface's own dipole and the other properties are unchecked.", "properties": {"barrier for holes": {"bar": "missed, with an error in a change of 0.63 eV, where 0.5 was allowed and predicting no change gives 1.03", "least_change_taken_as_resolved": "0.65 eV"}}, "failed": {"barrier for electrons": "an error in a change of 1.63 eV, against a bar of 0.50 and 1.60 for predicting no change"}}, "known_limit": "Against 12 measured cases on GaN and SiC, ten of this method's conduction edges were within about 0.8 eV, as often high as low. MgO's was about 3 eV too low, and that of an oxide of Al and Ti 1.5 eV too high. So a change in the barrier for electrons between insulators was no better than predicting none. Where our DFT code holds a lanthanide's 4f shell in the core, it uses pslibrary's PAW files with an added f projector. That projector was set by agreement with VASP, so a repeat in VASP isn't wholly independent.", "caveats": ["The learned potential treated Tb as Y. DFT has Tb with its 4f shell in the core, so the edges leave out any 4f levels.", "By our own rule, a cell is partly crystallised if its cations' strongest Bragg peak is over half a perfect crystal's. Glassy ones have 0.15 to 0.4 of it, and some lie between.", "The hybrid's gaps of these glasses can miss those of real films by about 2 eV either way. Silica's is 9.9 eV against a measured 8.9 (Afanas'ev and Stesmans, 2000), and MgO's barriers on GaN are 2.3 eV for holes and 0.1 for electrons, against a measured 1.2 and 2.8 (Supardan and colleagues, 2019)."], "percent_of_stacks_with_a_gap": 100.0, "channel_gap_ev": 3.154, "values": {"electron_barrier_ev": 0.913, "hole_barrier_ev": 1.337, "insulator_gap_ev": 5.404}, "standard_errors_of_sampling": {"electron_barrier_ev": 0.109, "hole_barrier_ev": 0.151, "insulator_gap_ev": 0.154}, "partly_crystallised_but_counted_with_the_rest": {"stacks": "0 of 10", "cells_of_the_glass": "0 of 6"}, "definitions": "The barrier for holes is the channel's valence edge less the insulator's, and that for electrons is the insulator's conduction edge less the channel's. By our own rule, the glass's valence edge passes over one filled level for every 20 anions, which in oxides usually puts it 0.2 to 0.7 eV under the highest, and with nitrogen can put it further. Its conduction edge passes over up to as many empty levels that are spread over fewer than ten atoms.", "run_times": ["r²SCAN and HSE06 on the channel's crystal in our DFT code (4 atoms): 11 s on 16 vCPUs (Intel Xeon).", "melt, quench and vibrations of the glass with PET-MAD, 6 runs (96 atoms): 1,509 to 1,720 s each on 4 vCPUs (AMD EPYC).", "r²SCAN relaxation of the glass in our DFT code, 6 runs (96 atoms): 305 to 923 s each on 16 vCPUs (Intel Xeon).", "levels of the glass in our DFT code, once with HSE06 and twice with dielectric-dependent PBE0, 6 runs (96 atoms): 294 to 570 s each on 16 vCPUs (Intel Xeon).", "melt and quench of the insulator on the channel with PET-MAD, 10 runs (279 atoms): 774 to 1,708 s each on 16 vCPUs (AMD EPYC).", "r²SCAN relaxation of the stack in our DFT code, 10 runs (369 atoms): 522 to 1,020 s each on 16 vCPUs (Intel Xeon)."]}